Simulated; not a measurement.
{"formula": "PrCr4Al8", "space_group": "I4/mmm", "property": "magnetic moments under pressure", "method": {"name": "r²SCAN, from cells of slightly less and more volume with the shape and atoms relaxed, at 0 K", "program": "our DFT code", "known_error": "In our tests of r²SCAN on three strongly magnetic metals, the net moment's fall with pressure was within 12% of the measured one in two of them, but three times too small in YFe₂, and in 29 crystals whose d ln m/d ln V was 1 or more, another meta-GGA found no magnetic order in half, and typically differed by a factor of two in the rest; none of those tests used our PAW files with 4f in the core."}, "notes": ["The remaining notes are on the crystal's structure and ground state.", "Pr is calculated as trivalent, with its 4f electrons held in the core, so their moment and levels are left out. Its PAW file is pslibrary's, regenerated with an added f projector that was set by agreement with VASP.", "r²SCAN puts the magnetic metals Cr, Fe and Co too low in energy beside many of their compounds, so one that has been made can seem unstable, most of all where that element is among its competing phases.", "r²SCAN can give a metal moments that are too large, or that the real one lacks, and can choose the wrong order."], "values": {"log_moment_slope_with_log_volume": 0.9, "hydrostatic_bulk_modulus_GPa": 94.2}, "structure": {"cell": {"a": 9.113, "c": 5.219}, "sites": [["Pr", "2a", 0, 0, 0], ["Cr", "8f", 0.25, 0.25, 0.25], ["Al", "8i", 0.3509, 0, 0], ["Al", "8j", 0.2717, 0.5, 0]], "relaxed_in": "r²SCAN", "starting_structure": "a calculated one from the Materials Project"}, "ground_state": {"method": "r²SCAN", "program": "our DFT code", "energy_above_hull_meV_per_atom": 7, "magnetic_order_without_4f_moments": "antiferromagnetic"}, "notes_on_the_results": {"notes": ["With 2% less and more volume (steps of 0.02 in ln V), and the shape and atoms relaxed, in the same magnetic order, the pressure changes by +1.96 and −1.80 GPa, which is a bulk modulus of 94.2 GPa. Each 1% of volume changes a by 0.31% and c by 0.38%.", "The integral of the spin density's size, which is 1.18 μB per atom, changes by −1.84% when squeezed and by +1.76% when stretched, so d ln m/d ln V is 0.90."]}, "run_times": {"this_property": ["Our DFT code, r²SCAN relaxation in a fixed cell, 5 runs (26 atoms, 192 k-points, spin-polarised): from 32 s (1 step) to 64 s (3 steps) on 16 vCPUs, summing to 3.8 min."]}}